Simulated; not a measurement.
{"formula": "Mn3Sn5Br16", "space_group": "Cm", "property": "Bader charges", "method": {"name": "r²SCAN+U+rVV10 (U = 1.7 eV on Mn), with Bader's analysis of the density", "program": "our DFT code", "known_error": "In our tests on over 100 crystals, our DFT code's and VASP's mean charges of an element differed by 0.01 e in the median, and by about 0.3 e at most, in perchlorates, where our DFT code's match a calculation with all the electrons."}, "notes": ["Sites are numbered by element in the order of the structure's list, and are given only where an element's atoms differ by 0.05 e or more.", "A Bader charge is not an oxidation state: in a salt it's usually smaller, and in an alloy it also counts how the atoms share the space.", "Our own script averages the atoms' charges, and gives any maximum of the density on a bond between two like atoms of a non-metal or metalloid to those atoms.", "The values leave out spin–orbit coupling.", "The remaining notes are on the crystal's structure and ground state.", "In our tests on five chlorides and bromides, the gap in r²SCAN with a U was up to 1.5 eV too narrow.", "r²SCAN+U+rVV10 can choose the wrong magnetic order, or give one to a crystal that really has none."], "caution": "The crystal's structure or ground state is in some doubt; see the notes after the results.", "structure": {"cell": {"a": 14.506, "b": 8.086, "c": 13.22, "beta": 90.88}, "sites": [["Mn", "2a", 0, 0, 0], ["Mn", "4b", 0.0802, 0.2537, 0.5117], ["Sn", "2a", 0.3259, 0, 0.5103], ["Sn", "2a", 0.4994, 0, 0.255], ["Sn", "2a", 0.8409, 0, 0.745], ["Sn", "4b", 0.2502, 0.2437, 0.0098], ["Br", "2a", 0.0094, 0, 0.6217], ["Br", "2a", 0.1498, 0, 0.8803], ["Br", "2a", 0.1517, 0, 0.3973], ["Br", "2a", 0.3165, 0, 0.1676], ["Br", "2a", 0.5089, 0, 0.627], ["Br", "2a", 0.6594, 0, 0.4024], ["Br", "2a", 0.6723, 0, 0.878], ["Br", "2a", 0.8524, 0, 0.1272], ["Br", "4b", 0.0803, 0.2334, 0.1176], ["Br", "4b", 0.2314, 0.2386, 0.6324], ["Br", "4b", 0.4257, 0.2611, 0.8804], ["Br", "4b", 0.4324, 0.257, 0.3869]], "relaxed_in": "r²SCAN+U+rVV10 (U = 1.7 eV on Mn)", "starting_structure": "a calculated one from the Alexandria database"}, "values": {"mean_charges_e": {"Mn": 1.36, "Sn": 1.19, "Br": -0.63}, "charges_of_unlike_sites_e": {"Br1": -0.67, "Br2": -0.61, "Br3": -0.64, "Br4": -0.6, "Br5": -0.66, "Br6": -0.66, "Br7": -0.57, "Br8": -0.62, "Br9": -0.63, "Br10": -0.63, "Br11": -0.62, "Br12": -0.61}, "mean_basin_volumes_Å3": {"Mn": 12.5, "Sn": 23.7, "Br": 37.9}}, "ground_state": {"method": "r²SCAN+U+rVV10", "program": "our DFT code", "energy_above_hull_meV_per_atom": 49, "magnetic_order": "ferrimagnetic", "kind_of_order_is_decided_in_this_method": false}, "notes_on_the_results": {"notes": ["The remaining notes are on the crystal's structure and ground state.", "The magnetic order is undecided, since the lowest states are too close to rank with confidence."]}, "run_times": {"this_property": ["Our DFT code, r²SCAN+U+rVV10 single point with Bader charges (24 atoms, 72 k-points, spin-polarised): 3.4 min on 16 vCPUs (Intel Xeon)."]}}